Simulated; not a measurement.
{"formula": "Ca3Ga4Ge2", "space_group": "P-62m", "property": "optical response and colour of a metal", "method": {"name": "r²SCAN", "program": "dft", "known_error": "In our tests on 21 metals, its reflectance near 633 nm missed the measured one by 4 percentage points in the median, but by 19 to 28 in copper, TiN and AuAl₂, and in an earlier test by 38 in VN."}, "notes": ["The spectrum is that of independent particles, without local fields or spin–orbit coupling. The free electrons' damping isn't calculated, but taken as 0.1 eV. The transitions between bands are smeared by 0.1 eV, and their lifetimes, which would smooth peaks and dips, are left out.", "A reflectance is a flat surface's at normal incidence, and the colour is that of its mirror reflection in daylight. They and ε are means over polarisations. The film is free-standing and has that mean ε, and the sunlight is AM1.5G. The sphere is far smaller than the wavelength, and a value for a range is a mean over photon energy. The dip is the lowest clear local minimum from 390 to 750 nm, and its place is only rough.", "The lowest plasmon is taken as the first energy at which ε₁ rises through zero with an ε₂ under 2, or under 5 if that zero is sharp. The strongest peak of energy loss can lie far higher. Over 8 eV ε₁ often grazes zero, so the plasmon can be many eV wide, and another zero could have counted. Its energy hasn't been tested against measurement."], "values": {"unscreened_plasma_energy_of_free_electrons_eV": 4.17, "least_unscreened_plasma_energy_over_polarisations_eV": 3.75, "polarisation_of_plasmon_and_onset": "along c", "lowest_plasmon_eV": 13.28, "interband_onset_eV": null, "reflectance_percent": {"450 nm": 63, "550 nm": 63, "633 nm": 60, "650 nm": 59}, "permittivity_at_633_nm": {"ε1": 3.8, "ε2": 33}, "dip_in_reflectance": {"wavelength_nm": 670, "reflectance_percent": 57}, "interband_ε2": {"0.5 eV": 32, "0.75 eV": 24, "1 eV": 25, "1.25 eV": 28, "1.5 eV": 37, "2 eV": 33, "3 eV": 15, "5 eV": 4.9}, "colour_CIELAB": {"L*": 83, "a*": -1, "b*": 0, "C*": 1}, "sunlight_absorbed_by_an_opaque_piece_percent": 39, "daylight_through_a_10_nm_film_percent": 14, "width_of_hyperbolic_range_eV": 0.0, "absorption_of_a_small_sphere_in_water_um2_per_um3": {"400 to 700 nm": 13, "700 to 1350 nm": 4.1}, "mean_interband_ε2_from_800_to_2500_nm": 28}, "structure": {"cell": {"a": 7.123, "c": 4.348}, "sites": [["Ca", "3f", 0.4128, 0, 0], ["Ga", "1a", 0, 0, 0], ["Ga", "3g", 0.7509, 0, 0.5], ["Ge", "2d", "1/3", "2/3", 0.5]], "relaxed_in": "r²SCAN", "starting_structure": "a calculated one from the Alexandria database"}, "ground_state": {"method": "r²SCAN", "program": "dft", "energy_above_hull_meV_per_atom": 76, "magnetic_order": "none"}, "notes_on_the_results": {"notes": ["The free electrons' plasma energy is 4.17 eV (3.8 across c and 4.9 along c). The plasmon is given for light polarised along c, where the crystal conducts best. That polarisation's ε₁ first rises through zero at 1.06 eV, but with an ε₂ of 18 that is too damped to count as a plasmon. The lowest zero that is sharp, or has little loss, is the plasmon at 13.28 eV.", "Up to 8 eV, the mean ε₂ of the transitions between bands has a local peak of 37 at 1.5 eV. For light polarised along c, the ε₂ of the transitions between bands is already over 1 at 0.3 eV, the lowest energy that is looked at, so no onset is given. A clear window, in which it stays under 1 just above the plasmon, is looked for only where the plasmon lies under 5 eV.", "At 633 nm, by axis, ε is 6.7 + 38i across c and −2.0 + 23i along c. Depending on the polarisation, it reflects 61% across c and 57% along c, a contrast of 4 points.", "The absorption of a small sphere of it in water has no strong, clear peak between 0.5 and 5 eV, but rises to 92 μm² per μm³ by 5 eV. The sphere's plasmon needs ε₁ near −3.5 and a small ε₂.", "From 3.59 eV to 4.30 eV, ε₁ is negative for one polarisation and positive for another, and that is the widest of several such stretches. But to count as hyperbolic it has to be larger in size than ε₂ in both, and no such range is 0.05 eV wide. Within that stretch it comes nearest at 4.12 eV, where ε is −8.1 + 8.6i across c and 1.9 + 9.6i along c.", "The remaining notes are on the crystal's structure and ground state.", "Another structure of this formula, one from Alexandria in space group C2/m, lies 72 meV per atom below the crystal."]}, "run_times": {"this_property": ["r²SCAN single point with independent-particle optics (9 atoms, 360 k-points, 126 bands, k·p interpolation between the k-points): 85 s on 4 vCPUs (Intel Xeon)."]}}